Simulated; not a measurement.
{"formula": "K2Se", "space_group": "Fm-3m", "property": "a U for most anions' p and metals' d shells, and the gap", "method": {"name": "ACBN0, starting from the crystal as relaxed in r²SCAN+rVV10", "program": "Octopus 16.4; Quantum ESPRESSO 7.5", "run_in": "PBEsol+U by ACBN0", "as_run": ["Octopus calculated a U, less its J, for each shell below, from its own orbitals and occupations by ACBN0, self-consistently in PBEsol, without spin or spin–orbit coupling and with no atom moved."], "by_quantity": ["band gap: PBEsol with ACBN0's U's"], "in_general": "ACBN0 gives most anions' p shells and most metals' filled or filling d shells a U, from their Hartree–Fock energy, self-consistently in PBEsol without spin–orbit coupling. Its orbitals aren't orthogonalised, which can change gaps by 1 eV. A magnet starts from its ground state's order, and its orbitals' states aren't searched. On 67 crystals, four magnetic, our tests missed measured gaps by 0.5 eV on average, and by up to 2.4. Octopus calculates the U's and the bands, and Quantum ESPRESSO checks the gap with the same U's. Our own scripts read the gaps from them."}, "notes": ["Octopus calculated a U, less its J, for each shell below, from its own orbitals and occupations by ACBN0, self-consistently in PBEsol, without spin or spin–orbit coupling and with no atom moved.", "Hubbard U: Se 4p 5.05 eV. No other shell gets one. A state counts towards a U by its share on that shell, so the U is smaller, often by half, where the shell's band mixes with another.", "The band edges were sought on the k-mesh, and at the ground state's own edges and nearest valleys."], "values": {"band_gap_by_ACBN0_in_eV": 4.04, "mean_U_of_the_most_electronegative_anion's_p_shell_by_ACBN0_in_eV": 5.0}, "structure": {"cell": {"a": 7.628}, "sites": [["K", "8c", 0.25, 0.25, 0.25], ["Se", "4a", 0, 0, 0]], "relaxed_in": "r²SCAN+rVV10", "starting_structure": "a measured one from the Crystallography Open Database"}, "notes_on_the_results": {"notes": ["Band gap: those U's give 4.04 eV (Quantum ESPRESSO, which checks it, gives 4.02 eV). It is indirect, and the least direct one is 4.15 eV. In plain PBEsol, on the same structure, the gap is 2.10 eV."]}, "run_times": {"this_calculation": ["Octopus, PBEsol ACBN0 self-consistent DFT+U ground state with a second run without U (3 atoms, 4×4×4 k-mesh, 32×32×32 real-space grid): 3.3 min on 16 vCPUs (AMD EPYC)."]}}